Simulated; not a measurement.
{"formula": "BaZn2O3", "space_group": "Immm", "property": "point defect", "of": {"defect": "Ba on Zn's site"}, "method": {"name": "HSE06 supercell at one k-point, with the atoms held where r²SCAN left them after a search in PBEsol, and corrected for its size", "program": "VASP 6.6.1, with our DFT code for the band gap and the permittivities, and pydefect 0.10.1 for the correction", "known_error": "This sort of defect wasn't checked systematically, but donors' levels deeper than 0.1 eV were 0.3 eV from measured ones on average, and anion vacancies' 0.5 eV."}, "notes": ["Charges from +2 to −2 were calculated, in a supercell of 54 atoms whose images lie 9.9 Å apart. There, at one mean-value k-point, away from Γ, VASP relaxed 17 defect structures with PBEsol, and then, with r²SCAN, the best at each charge that the defect held. A relaxation stops, often at its first step in the second functional, once it is predicted to gain under 4 meV more in the first or 8 meV in the second, and that gain is counted. One that runs out of steps may have up to 50 meV left. The size correction (after Kumagai and Oba) uses a static permittivity of 16 to 39 by axis.", "An electron that might trap itself beside it wasn't sought.", "The remaining notes are on the crystal's structure and ground state.", "The gap of an oxide of Zn, Cd, In or tetravalent Sn in r²SCAN is often half the real one."], "caution": "Some of these results are doubtful; see the notes after them.", "structure": {"cell": {"a": 3.531, "b": 4.31, "c": 10.47}, "sites": [["Ba", "2a", 0, 0, 0], ["Zn", "4i", 0, 0, 0.3111], ["O", "2c", 0.5, 0.5, 0], ["O", "4j", 0.5, 0, 0.2146]], "relaxed_in": "r²SCAN", "starting_structure": "a calculated one from the Alexandria database"}, "values": {"stable_charges": null, "transition_levels": null}, "ground_state": {"method": "r²SCAN", "program": "our DFT code", "energy_above_hull_meV_per_atom": 23, "magnetic_order": "none"}, "notes_on_the_results": {"notes": ["VASP then ran HSE06 on two of the defect's structures and on the perfect cell, with the atoms held. Those are the states that were stable in r²SCAN or might become so, and the hybrid hasn't tested any other charge. The valence-band top is the perfect cell's highest level, moved by r²SCAN's step from its k-point to the true top, and the gap of 3.2 eV is HSE06's by our DFT code.", "Its levels in HSE06 aren't settled, since the study in r²SCAN, with self-interaction taken out, traps a hole on it, and the hybrid binds it less than that study does, and by under 0.6 eV if at all, on a structure from that study.", "Counting from the valence-band top, the study from r²SCAN's energies, in the same gap, has (+1/0) at 0.32 eV. That study's energy at a charge of +1 isn't plain r²SCAN's, whose self-interaction tends to spread a carrier. The trapped hole's energy is taken from its orbital, as calculated in the same structure without that carrier. Not all of that study's levels are settled.", "These further numbers aren't settled. By HSE06's own states, at +1 and 0, (+1/0) lies 0.08 eV inside the valence band, and the charge is 0 throughout the gap. The energy of so spread a hole depends on the cell. At its one k-point, the perfect crystal's highest filled level lies 0.31 eV below the valence-band top, and the hole gains up to 0.18 eV by exchange with itself."]}, "run_times": {"this_property": ["Our DFT code, r²SCAN single point (6 atoms, 128 k-points): 3 s on 4 vCPUs (AMD EPYC 9R14).", "Our DFT code, HSE06 single point (6 atoms, 128 k-points): 16 s on 16 vCPUs (AMD EPYC).", "Our DFT code, r²SCAN single point with band energies (6 atoms, 243 k-points, bands at 4 k-points): 7 s on 4 vCPUs (Intel Xeon).", "Our DFT code, r²SCAN DFPT Γ-point phonons, permittivity and Born charges with their ground state (6 atoms, 200 k-points, further k-points of its own for the field's response): 15 s on 16 vCPUs (AMD EPYC).", "pydefect, finite-size charge corrections, 20 runs: 2 to 3 s each on 4 vCPUs (AMD EPYC), summing to 45 s.", "Its runs, timed or not, include those on the perfect crystal, and the semilocal search for the defect's structures."]}}